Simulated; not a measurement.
{"subject": "A step of wet etching: the Si–N bond of Si(OH)₃–NHSiH₃, attacked in water by water, helped by ethylenediamine, with 3 further water molecules", "context": "The cluster is a free molecule that stands for one site of silicon nitride, with no lattice to hold it. The etchant is met in amine etchants and strippers. Clusters and etchants are crossed systematically, so this needn't be a workable etch, and one step's rate isn't a film's etch rate.", "cluster_smiles": "O[Si:1](O)(O)[NH:2][SiH3]", "etchant_smiles": "[OH2:3].NCCN", "numbered_atoms": "1 is the centre, 2 leaves it, and 3 or an atom like it attacks. Protons on N, O, S and halogens are free to move, so the names are of the starting forms.", "total_charge": 0, "method": {"search": "A learned potential (OrbMol-v2), with a correction for the solvent that we fitted to DFT, searched at random for the complexes, intermediates and saddles, with protons passing directly or by way of the other molecules. It kept only paths on which the named etchant breaks the named bond, though a water may bind the centre too, and which leave the cluster's other bonds whole. So an attack by another of the molecules, on another bond or on a capping group may be faster. Most of that search ran on a quicker network that we taught to copy the potential, which then refined the lowest. All structures are closed shells, so no path by way of radicals, or of the solid's own electrons and holes, was searched.", "structures_and_vibrations": "B3LYP-D4 in PySCF, in a C-PCM continuum of water with SMD's radii (but at least 2 Å for metals), then converged the lowest candidates, followed each saddle downhill to both its ends by relaxations in short steps, and gave the vibrations, by differences of its forces. Its basis is def2-SVP on H to F, and def2-TZVP on heavier atoms without the main groups' f functions, with diffuse functions on N, chalcogens and halogens. Every structure, vibration and energy here is from DFT or beyond. ", "energies": "Final energies are single points by PySCF, in the def2-TZVPD basis with density fitting, in SMD's continuum of water at 25 °C, with SMD18's radii for Br and I and at least 2 Å for each metal. Elements past Kr have def2's scalar-relativistic core potentials, and there is no other relativity, no spin–orbit coupling and no counterpoise correction. The second continuum is C-PCM, with 1.2 times the van der Waals radii (1.32 Å for H, and at least 2.4 Å for metals) and no surface tensions. The values in a vacuum are on the same structures. There most ions with two or more negative charges don't bind their last electrons, which only the basis holds in. CCSD(T) is a composite estimate of its basis limit in a vacuum, with ωB97M-V's solvation energy added: Hartree–Fock in quadruple zeta, MP2's correlation extrapolated from triple and quadruple zeta (both by PySCF), and Psi4's DLPNO-CCSD(T) less its local MP2 in triple zeta, with its normal cut-offs, but for a tight one on pairs and looser ones on triples. The bases are jun-cc-pV(n+d)Z for H, B to F and Al to Cl, cc-pwCVnZ for the d block, and aug-cc-pwCVnZ less its highest diffuse shell for the heavier p block, with core potentials from Cu on. The d block's outer cores and the heavier p block's d shells are correlated, and other cores are frozen. On 14 small reactions of ours, the local approximation was 0.014 eV (0.6% of their mean size) from canonical CCSD(T) on average, and at most 0.04 eV (3%), and bound every complex a little too weakly.", "charges_and_bond_orders": "Charges, Wiberg's bond orders (both in intrinsic atomic orbitals) and frontier levels are ωB97M-V's in SMD. Atoms are numbered by their lines in that point's own structure, and angles are in degrees.", "free_energies": "A free energy adds to each method's energy the zero-point and thermal terms of a rigid rotor and harmonic oscillator, with Grimme's free-rotor entropy for soft modes, at 1 mol/L. Each state is the lowest arrangement that was found for it, with no symmetry number or entropy of conformers, so values are for one bond. Changes of conformer and of hydrogen bonds, the moves of protons away from an intermediate's centre or within the reactants' and products' complexes, and a metal's uptake of water are all taken to be fast.", "barriers_and_rates": "The barrier is the largest rise in free energy along the path, from the separate reactants, their complex, or any intermediate that is reached before that rise's top. B3LYP-D4, with estimated thermal terms, judges which minima off the path are so reached. But where such a minimum seemed deep enough to raise the barrier, and its way in lay within about 30 kJ/mol of that top, ωB97M-V at 25 °C settles it for all methods. Every method's barrier is along the path that is lowest by ωB97M-V, which needn't be its own lowest. Rates are Eyring's, with no tunnelling or recrossing. The continuum is that of pure water at 25 °C at every temperature, which is a rough stand-in for a hot or concentrated bath, and its own entropy is counted in the energy. Bringing molecules together costs a gas's entropy here, so a barrier from the separate reactants probably grows too fast with temperature, by roughly 15 kJ/mol in 100 K, and these rates give no reliable activation energy."}, "known_errors": "These calculations missed their check against measurements, in every method. On 31 measured rates of molecules in water, ωB97M-V's barriers are 13 kJ/mol (17%) off on average, which is over a hundredfold in rate. It orders 49 of 53 clearly different pairs of molecules' rates rightly, but its differences are about as far off as the measured ones are large. Against 19 etch rates of Si, Ge and their compounds, each taken as one site's barrier, it's 27 kJ/mol (30%) off, and orders only 16 of 21 clear pairs rightly, so it doesn't predict selectivities. Its 22 activation energies are 30 kJ/mol (51%) too low on average. No molecule tested an oxidation, fluoride's attack on Si, or any bond of Si or Ge but Si–O, and nothing tested HfO₂, ZrO₂, a low-k film or any III–V compound but AlN. For Si–N bonds, ωB97M-V's barriers are 38 kJ/mol (40%) too low on average against six etch rates of silicon nitride, and they wrongly make it faster than silica in dilute HF. Water's own path also runs in such a bath, so a barrier above water's doesn't mean that this etchant slows the step. In our own tests, three new searches in place of the one, with an earlier and less thorough way of following them up, moved 102 barriers by 4 kJ/mol (6%) on average, 13 of them by over 10, and by at most 26. Converging and vibrating the structures again in a triple-zeta basis on every atom moved 21 smaller cases' barriers by 1.2 kJ/mol (1.4%) on average, and by at most 4. The forces leave out the grid's response. Adding it, on a finer grid, moved 34 structures' free energies by 0.3 kJ/mol on average (0.4% of a typical barrier), and by at most 3.", "separate_reactants": {"about": "The zero of every level is the cluster alone at 1 mol/L, and the etchant together with its waters at 1 mol/L, each in the continuum.", "cluster": {"centre": "Si2", "centre's_charge": 1.91, "centre's_neighbours": [{"atoms": "Si2–N5", "group": "NH(Si), which leaves", "length_ang": 1.702, "bond_order": 0.78, "charge": -1.22, "hydrogen_bonds_accepted": 0}, {"atoms": "Si2–O1", "group": "OH", "length_ang": 1.643, "bond_order": 0.74, "charge": -0.91, "hydrogen_bonds_accepted": 0, "angle_from_the_leaving_atom": 114}, {"atoms": "Si2–O3", "group": "OH", "length_ang": 1.643, "bond_order": 0.74, "charge": -0.91, "hydrogen_bonds_accepted": 0, "angle_from_the_leaving_atom": 103}, {"atoms": "Si2–O4", "group": "OH", "length_ang": 1.643, "bond_order": 0.74, "charge": -0.91, "hydrogen_bonds_accepted": 0, "angle_from_the_leaving_atom": 115}], "highest_filled_eV": -9.897, "lowest_empty_eV": 0.642}, "etchant_with_its_waters": {"molecules": "C₂H₈N₂ + 4 H₂O", "highest_filled_eV": -9.673}}, "mechanism": "associative: the centre takes a new group, and the bond breaks afterwards", "lowest_path_found": [{"point": "the reactants' complex", "molecules": "Si₂H₆NO₃⁻ + C₂H₉N₂⁺ + 4 H₂O", "free_energy_at_25_C_kJ_per_mol": {"ωB97M-V": 4.5, "PBE0-D3(BJ)": -4.2, "r²SCAN-D4": -7.8, "LC-ωPBE-D3(BJ)": 1.1, "ωB97M-V in C-PCM": 6.9}, "energy_without_thermal_terms_by_ωB97M-V_kJ_per_mol": -63.9, "centre": "Si2", "centre's_charge": 1.82, "centre's_neighbours": [{"atoms": "Si2–N5", "group": "NH(Si), which leaves", "length_ang": 1.726, "bond_order": 0.74, "charge": -1.2, "hydrogen_bonds_accepted": 0}, {"atoms": "Si2–O1", "group": "OH", "length_ang": 1.664, "bond_order": 0.69, "charge": -0.93, "hydrogen_bonds_accepted": 1, "angle_from_the_leaving_atom": 106}, {"atoms": "Si2–O3", "group": "OH", "length_ang": 1.657, "bond_order": 0.73, "charge": -0.94, "hydrogen_bonds_accepted": 0, "angle_from_the_leaving_atom": 108}, {"atoms": "Si2–O4", "group": "O", "length_ang": 1.604, "bond_order": 0.89, "charge": -1.05, "hydrogen_bonds_accepted": 3, "angle_from_the_leaving_atom": 114}], "imaginary_modes_counted_as_real_per_cm": ["34i"]}, {"point": "saddle 1", "what": "Between the two ends of its descents, Si2–O7 forms and H22 moves from O7 to N11.", "unstable_mode_per_cm": "431i", "that_mode_mostly_changes": ["N11–H22", "O7–H22"], "free_energy_at_25_C_kJ_per_mol": {"ωB97M-V": 52.6, "PBE0-D3(BJ)": 50.8, "r²SCAN-D4": 41.3, "LC-ωPBE-D3(BJ)": 52.9, "ωB97M-V in C-PCM": 50.7}, "energy_without_thermal_terms_by_ωB97M-V_kJ_per_mol": -16.2, "centre": "Si2", "centre's_charge": 1.81, "centre's_neighbours": [{"atoms": "Si2–N5", "group": "NH(Si), which leaves", "length_ang": 1.741, "bond_order": 0.74, "charge": -1.19, "hydrogen_bonds_accepted": 0}, {"atoms": "Si2–O1", "group": "OH", "length_ang": 1.672, "bond_order": 0.71, "charge": -0.94, "hydrogen_bonds_accepted": 0, "angle_from_the_leaving_atom": 120}, {"atoms": "Si2–O3", "group": "OH", "length_ang": 1.762, "bond_order": 0.55, "charge": -0.89, "hydrogen_bonds_accepted": 1, "angle_from_the_leaving_atom": 93}, {"atoms": "Si2–O4", "group": "OH", "length_ang": 1.671, "bond_order": 0.7, "charge": -0.91, "hydrogen_bonds_accepted": 1, "angle_from_the_leaving_atom": 121}, {"atoms": "Si2–O7", "group": "OH₂", "length_ang": 1.953, "bond_order": 0.38, "charge": -0.77, "hydrogen_bonds_accepted": 0, "angle_from_the_leaving_atom": 87}], "other_changing_bonds": [{"atoms": "O7–H22", "length_ang": 1.145, "bond_order": 0.49}, {"atoms": "N11–H22", "length_ang": 1.38, "bond_order": 0.36}]}, {"point": "intermediate 1", "what": "an adduct", "molecules": "Si₂H₈NO₄⁻ + C₂H₉N₂⁺ + 3 H₂O", "free_energy_at_25_C_kJ_per_mol": {"ωB97M-V": 35.5, "PBE0-D3(BJ)": 35.1, "r²SCAN-D4": 30.4, "LC-ωPBE-D3(BJ)": 33.0, "ωB97M-V in C-PCM": 39.4}, "energy_without_thermal_terms_by_ωB97M-V_kJ_per_mol": -44.0, "centre": "Si2", "centre's_charge": 1.8, "centre's_neighbours": [{"atoms": "Si2–N5", "group": "NH(Si), which leaves", "length_ang": 1.768, "bond_order": 0.68, "charge": -1.17, "hydrogen_bonds_accepted": 1}, {"atoms": "Si2–O1", "group": "OH", "length_ang": 1.812, "bond_order": 0.51, "charge": -0.89, "hydrogen_bonds_accepted": 1, "angle_from_the_leaving_atom": 87}, {"atoms": "Si2–O3", "group": "OH", "length_ang": 1.69, "bond_order": 0.69, "charge": -0.9, "hydrogen_bonds_accepted": 1, "angle_from_the_leaving_atom": 123}, {"atoms": "Si2–O4", "group": "OH", "length_ang": 1.7, "bond_order": 0.68, "charge": -0.93, "hydrogen_bonds_accepted": 0, "angle_from_the_leaving_atom": 121}, {"atoms": "Si2–O7", "group": "OH", "length_ang": 1.776, "bond_order": 0.54, "charge": -0.91, "hydrogen_bonds_accepted": 1, "angle_from_the_leaving_atom": 89}]}, {"point": "saddle 2", "what": "Between the two ends of its descents, H18 moves from O13 to N5.", "unstable_mode_per_cm": "1070i", "that_mode_mostly_changes": ["N5–H18", "O13–H18"], "free_energy_at_25_C_kJ_per_mol": {"ωB97M-V": 68.1, "PBE0-D3(BJ)": 58.9, "r²SCAN-D4": 51.2, "LC-ωPBE-D3(BJ)": 62.8, "ωB97M-V in C-PCM": 67.1}, "energy_without_thermal_terms_by_ωB97M-V_kJ_per_mol": -3.3, "centre": "Si2", "centre's_charge": 1.82, "centre's_neighbours": [{"atoms": "Si2–N5", "group": "NH(Si), which leaves", "length_ang": 1.939, "bond_order": 0.48, "charge": -1.06, "hydrogen_bonds_accepted": 1}, {"atoms": "Si2–O1", "group": "OH", "length_ang": 1.757, "bond_order": 0.59, "charge": -0.96, "hydrogen_bonds_accepted": 0, "angle_from_the_leaving_atom": 177}, {"atoms": "Si2–O3", "group": "OH", "length_ang": 1.691, "bond_order": 0.69, "charge": -0.93, "hydrogen_bonds_accepted": 0, "angle_from_the_leaving_atom": 87}, {"atoms": "Si2–O4", "group": "OH", "length_ang": 1.699, "bond_order": 0.66, "charge": -0.9, "hydrogen_bonds_accepted": 1, "angle_from_the_leaving_atom": 91}, {"atoms": "Si2–O14", "group": "OH", "length_ang": 1.684, "bond_order": 0.67, "charge": -0.91, "hydrogen_bonds_accepted": 1, "angle_from_the_leaving_atom": 86}], "other_changing_bonds": [{"atoms": "N5–H18", "length_ang": 1.287, "bond_order": 0.44}, {"atoms": "O13–H18", "length_ang": 1.23, "bond_order": 0.42}]}, {"point": "intermediate 2", "what": "an adduct", "molecules": "Si₂H₉NO₄ + C₂H₈N₂ + 3 H₂O", "free_energy_at_25_C_kJ_per_mol": {"ωB97M-V": 22.5, "PBE0-D3(BJ)": 26.8, "r²SCAN-D4": 18.1, "LC-ωPBE-D3(BJ)": 25.1, "ωB97M-V in C-PCM": 25.1}, "energy_without_thermal_terms_by_ωB97M-V_kJ_per_mol": -53.1, "centre": "Si2", "centre's_charge": 1.84, "centre's_neighbours": [{"atoms": "Si2–N5", "group": "NH₂(Si), which leaves", "length_ang": 2.084, "bond_order": 0.35, "charge": -0.93, "hydrogen_bonds_accepted": 0}, {"atoms": "Si2–O1", "group": "OH", "length_ang": 1.721, "bond_order": 0.64, "charge": -0.95, "hydrogen_bonds_accepted": 0, "angle_from_the_leaving_atom": 174}, {"atoms": "Si2–O3", "group": "OH", "length_ang": 1.662, "bond_order": 0.71, "charge": -0.92, "hydrogen_bonds_accepted": 1, "angle_from_the_leaving_atom": 86}, {"atoms": "Si2–O4", "group": "OH", "length_ang": 1.686, "bond_order": 0.67, "charge": -0.9, "hydrogen_bonds_accepted": 1, "angle_from_the_leaving_atom": 83}, {"atoms": "Si2–O14", "group": "OH", "length_ang": 1.679, "bond_order": 0.69, "charge": -0.92, "hydrogen_bonds_accepted": 0, "angle_from_the_leaving_atom": 82}]}, {"point": "saddle 3", "what": "Between the two ends of its descents, Si2–N5 breaks.", "unstable_mode_per_cm": "183i", "that_mode_mostly_changes": ["Si2–N5"], "free_energy_at_25_C_kJ_per_mol": {"ωB97M-V": 24.9, "PBE0-D3(BJ)": 29.8, "r²SCAN-D4": 19.9, "LC-ωPBE-D3(BJ)": 30.6, "ωB97M-V in C-PCM": 24.8}, "energy_without_thermal_terms_by_ωB97M-V_kJ_per_mol": -47.2, "centre": "Si2", "centre's_charge": 1.87, "centre's_neighbours": [{"atoms": "Si2–N5", "group": "NH₂(Si), which leaves", "length_ang": 2.392, "bond_order": 0.21, "charge": -0.96, "hydrogen_bonds_accepted": 0}, {"atoms": "Si2–O1", "group": "OH", "length_ang": 1.692, "bond_order": 0.68, "charge": -0.95, "hydrogen_bonds_accepted": 0, "angle_from_the_leaving_atom": 175}, {"atoms": "Si2–O3", "group": "OH", "length_ang": 1.646, "bond_order": 0.74, "charge": -0.92, "hydrogen_bonds_accepted": 1, "angle_from_the_leaving_atom": 81}, {"atoms": "Si2–O4", "group": "OH", "length_ang": 1.669, "bond_order": 0.69, "charge": -0.89, "hydrogen_bonds_accepted": 1, "angle_from_the_leaving_atom": 80}, {"atoms": "Si2–O14", "group": "OH", "length_ang": 1.662, "bond_order": 0.72, "charge": -0.91, "hydrogen_bonds_accepted": 0, "angle_from_the_leaving_atom": 78}]}, {"point": "the products' complex", "molecules": "SiH₃O₄⁻ + C₂H₉N₂⁺ + SiH₅N + 3 H₂O", "free_energy_at_25_C_kJ_per_mol": {"ωB97M-V": -10.1, "PBE0-D3(BJ)": -17.1, "r²SCAN-D4": -23.4, "LC-ωPBE-D3(BJ)": -10.5, "ωB97M-V in C-PCM": -9.1}, "energy_without_thermal_terms_by_ωB97M-V_kJ_per_mol": -80.5, "centre": "Si2", "centre's_charge": 1.86, "centre's_neighbours": [{"atoms": "Si2–N5", "group": "NH₂(Si), which leaves", "length_ang": 3.883, "bond_order": 0, "charge": -1.01, "hydrogen_bonds_accepted": 1}, {"atoms": "Si2–O1", "group": "OH", "length_ang": 1.648, "bond_order": 0.73, "charge": -0.97, "hydrogen_bonds_accepted": 0}, {"atoms": "Si2–O3", "group": "OH", "length_ang": 1.664, "bond_order": 0.7, "charge": -0.93, "hydrogen_bonds_accepted": 0}, {"atoms": "Si2–O4", "group": "O", "length_ang": 1.59, "bond_order": 0.94, "charge": -1.1, "hydrogen_bonds_accepted": 2}, {"atoms": "Si2–O14", "group": "OH", "length_ang": 1.664, "bond_order": 0.69, "charge": -0.94, "hydrogen_bonds_accepted": 1}]}], "barrier": {"at_25_C_kJ_per_mol": {"ωB97M-V": 68.1, "PBE0-D3(BJ)": 63.1, "r²SCAN-D4": 59.0, "LC-ωPBE-D3(BJ)": 62.8, "ωB97M-V in C-PCM": 67.1}, "range_over_the_methods_kJ_per_mol": 9.1, "that_range_as_percent_of_ωB97M-V's_barrier": 13, "by_ωB97M-V_it_runs": "from the separate reactants to saddle 2", "its_parts_by_ωB97M-V_kJ_per_mol": {"energy_in_a_vacuum": -13.4, "the_continuum": 10.1, "zero_point_energy": 10.7, "thermal_enthalpy": -5.9, "minus_T_times_entropy": 66.6}, "the_same_rise_by_the_structures'_B3LYP-D4_kJ_per_mol": 66.2}, "rates": [{"celsius": 25, "barrier_by_ωB97M-V_kJ_per_mol": 68.1, "log10_of_the_rate_per_second_with_1_mol_per_L_of_etchant": {"ωB97M-V": 0.9, "PBE0-D3(BJ)": 1.7, "r²SCAN-D4": 2.5, "LC-ωPBE-D3(BJ)": 1.8, "ωB97M-V in C-PCM": 1.0}, "log10_of_the_dilute_rate_constant_from_the_separate_reactants_by_ωB97M-V_L_per_mol_s": 0.9}, {"celsius": 80, "barrier_by_ωB97M-V_kJ_per_mol": 80.3, "log10_of_the_rate_per_second_with_1_mol_per_L_of_etchant": {"ωB97M-V": 1.0, "PBE0-D3(BJ)": 2.3, "r²SCAN-D4": 3.5, "LC-ωPBE-D3(BJ)": 1.8, "ωB97M-V in C-PCM": 1.1}}], "another_path": {"mechanism": "associative: the centre takes a new group, and the bond breaks afterwards", "points": ["the reactants' complex", "saddle 1", "intermediate 1", {"point": "saddle 4", "what": "Between the two ends of its descents, Si2–N5 breaks, H17 moves from O4 to O13 and H18 moves from O13 to N5.", "unstable_mode_per_cm": "1059i", "that_mode_mostly_changes": ["N5–H18", "O13–H18"], "free_energy_at_25_C_kJ_per_mol": {"ωB97M-V": 73.6, "PBE0-D3(BJ)": 64.5, "r²SCAN-D4": 56.3, "LC-ωPBE-D3(BJ)": 68.9, "ωB97M-V in C-PCM": 73.1}, "energy_without_thermal_terms_by_ωB97M-V_kJ_per_mol": 3.4, "centre": "Si2", "centre's_charge": 1.82, "centre's_neighbours": [{"atoms": "Si2–N5", "group": "NH₂(Si), which leaves", "length_ang": 1.977, "bond_order": 0.47, "charge": -1.06, "hydrogen_bonds_accepted": 0}, {"atoms": "Si2–O1", "group": "OH", "length_ang": 1.746, "bond_order": 0.59, "charge": -0.96, "hydrogen_bonds_accepted": 0, "angle_from_the_leaving_atom": 178}, {"atoms": "Si2–O3", "group": "OH", "length_ang": 1.692, "bond_order": 0.69, "charge": -0.92, "hydrogen_bonds_accepted": 0, "angle_from_the_leaving_atom": 91}, {"atoms": "Si2–O4", "group": "OH", "length_ang": 1.692, "bond_order": 0.67, "charge": -0.9, "hydrogen_bonds_accepted": 1, "angle_from_the_leaving_atom": 90}, {"atoms": "Si2–O14", "group": "OH", "length_ang": 1.682, "bond_order": 0.67, "charge": -0.91, "hydrogen_bonds_accepted": 1, "angle_from_the_leaving_atom": 85}], "other_changing_bonds": [{"atoms": "N5–H18", "length_ang": 1.274, "bond_order": 0.45}, {"atoms": "O13–H17", "length_ang": 1.792, "bond_order": 0.1}, {"atoms": "O13–H18", "length_ang": 1.243, "bond_order": 0.41}]}, "the products' complex"], "barrier_at_25_C_kJ_per_mol": {"ωB97M-V": 73.6, "PBE0-D3(BJ)": 68.7, "r²SCAN-D4": 64.1, "LC-ωPBE-D3(BJ)": 68.9, "ωB97M-V in C-PCM": 73.1}}, "net_reaction": {"about": "That bond's reaction with the neutral reagent, between separate molecules in the continuum with no explicit water, each at 1 mol/L but for water, which is pure. Against eight measured equilibria, ωB97M-V's net reactions are 28 kJ/mol (109%) too favourable for the four in which HF replaces a borate's OH, and 6 (47%) off on average for the rest.", "smiles": "O + O[Si](O)(O)N[SiH3] >> N[SiH3] + O[Si](O)(O)O", "free_energy_at_25_C_kJ_per_mol": {"ωB97M-V": -37.4, "PBE0-D3(BJ)": -35.2, "r²SCAN-D4": -40.4, "LC-ωPBE-D3(BJ)": -33.6, "CCSD(T)": -36.3, "ωB97M-V in C-PCM": -41.5}, "energy_without_thermal_terms_by_ωB97M-V_kJ_per_mol": -22.4}, "other_saddles_or_held_points": {"about": "These are the structures' own B3LYP-D4 energies, with no thermal terms, above the reactants' complex. None is on the paths above.", "list": [{"between": ["the reactants' complex", "the products' complex"], "is_a_saddle": true, "energy_kJ_per_mol": 90.0, "changing_bonds_ang": ["Si–N 1.93", "Si–O 2.28", "O–H 1.02"]}]}, "starts_in_the_search": 9940, "series": ["Si–NHSiH₃, with NH₂ or OH on the centre, in which what changes is the number of OH groups on the centre", "Si–NHSiH₃, with OH or F on the centre, in which what changes is the number of F groups on the centre", "Si(OH)–NHSiH₃, with OH or NHSiH₃ on the centre, in which what changes is the number of NHSiH₃ groups on the centre", "Si(OH)₃ bound to N, in which what changes is the group that leaves", "Si(OH)₃ bound to SiH₃ through a bridge, in which what changes is the bridge", "Si(OH)₃–NHSiH₃ with each etchant"], "structures_ang": {"the separate cluster": ["O 0.000 -0.064 -2.437", "Si -0.489 0.270 -0.905", "O 0.130 1.678 -0.326", "O -2.114 0.338 -1.137", "N 0.019 -0.865 0.258", "Si 0.918 -0.615 1.723", "H 0.947 -0.204 -2.588", "H -0.049 2.507 -0.793", "H -2.675 0.465 -0.358", "H -0.240 -1.836 0.075", "H 2.266 -0.049 1.460", "H 1.068 -1.937 2.377", "H 0.219 0.311 2.650"], "the reactants' complex": ["O -1.260 0.970 0.215", "Si 0.223 1.523 0.728", "O 0.034 1.960 2.315", "O 1.345 0.392 0.537", "N 0.527 2.958 -0.181", "Si -0.517 3.767 -1.292", "O -1.944 -1.210 1.737", "N 0.304 -2.052 0.086", "C 0.107 -2.482 -1.327", "C -1.110 -1.854 -1.986", "N -1.023 -0.390 -2.086", "O 2.620 0.424 -1.802", "O -0.211 -0.389 3.805", "O 2.287 -0.822 2.684", "H -1.197 0.455 -0.667", "H -0.064 1.203 2.941", "H 0.709 -1.065 0.187", "H 1.465 3.353 -0.103", "H -1.799 4.182 -0.663", "H 0.186 4.980 -1.783", "H -0.873 2.929 -2.470", "H -1.880 -0.373 1.213", "H -2.888 -1.405 1.823", "H -0.581 -2.064 0.627", "H 0.959 -2.681 0.562", "H -0.011 -3.573 -1.332", "H 1.028 -2.233 -1.875", "H -2.014 -2.109 -1.410", "H -1.210 -2.332 -2.976", "H -1.797 -0.042 -2.654", "H -0.168 -0.117 -2.577", "H 2.293 1.209 -2.264", "H 2.139 0.434 -0.923", "H -0.857 -0.786 3.180", "H 0.672 -0.692 3.486", "H 2.524 -1.717 2.400", "H 1.983 -0.351 1.848"], "saddle 1": ["O -0.231 1.526 -0.942", "Si -1.163 0.340 -0.220", "O -1.704 -0.326 -1.759", "O -0.396 -1.073 0.234", "N -2.789 0.688 0.299", "Si -4.210 0.664 -0.674", "O -0.580 1.111 1.477", "N 0.876 -1.394 2.620", "C 2.315 -1.087 2.562", "C 2.640 0.030 1.578", "N 1.905 1.275 1.891", "O 0.494 1.651 -3.675", "O 0.156 -1.058 -3.588", "O 1.487 -2.185 -1.398", "H -0.136 1.510 -1.916", "H -2.143 -1.183 -1.661", "H 0.040 -1.161 1.141", "H -2.926 1.013 1.254", "H -4.143 1.558 -1.861", "H -5.333 1.138 0.181", "H -4.577 -0.690 -1.172", "H 0.546 1.179 1.673", "H -0.907 2.017 1.584", "H 0.400 -0.758 3.263", "H 0.736 -2.331 3.003", "H 2.717 -0.824 3.558", "H 2.850 -1.989 2.228", "H 3.728 0.207 1.592", "H 2.361 -0.267 0.557", "H 2.099 1.575 2.851", "H 2.230 2.033 1.286", "H 0.466 0.667 -3.778", "H -0.167 1.986 -4.298", "H -0.582 -0.807 -2.972", "H 0.791 -1.485 -2.970", "H 0.818 -1.767 -0.796", "H 2.332 -1.781 -1.151"], "intermediate 1": ["O 0.702 0.356 1.431", "Si -0.009 -1.266 1.049", "O -1.448 -0.578 0.493", "O 0.010 -1.734 2.683", "N 1.400 -1.520 0.011", "Si 2.980 -0.877 0.308", "O -0.595 -2.876 0.581", "N 0.723 2.008 -0.755", "C -0.198 3.174 -0.808", "C -1.663 2.776 -0.795", "N -2.046 2.100 0.450", "O 0.975 -4.912 1.369", "O -2.183 -0.947 -2.064", "O 0.496 -0.271 -2.486", "H 0.272 0.833 2.154", "H -1.545 0.417 0.555", "H 0.379 -1.067 3.278", "H 1.426 -2.452 -0.402", "H 3.939 -1.722 -0.458", "H 3.147 0.515 -0.179", "H 3.403 -0.911 1.732", "H -1.503 -3.040 0.870", "H 1.697 2.317 -0.839", "H 0.660 1.450 0.145", "H 0.556 1.324 -1.527", "H 0.023 3.733 -1.727", "H 0.039 3.819 0.052", "H -2.244 3.699 -0.971", "H -1.872 2.098 -1.639", "H -3.058 1.957 0.465", "H -1.835 2.695 1.255", "H 0.387 -4.154 1.098", "H 1.356 -4.634 2.214", "H -2.779 -0.209 -2.262", "H -1.972 -0.852 -1.094", "H -0.463 -0.492 -2.486", "H 0.841 -0.756 -1.699"], "saddle 2": ["O 1.599 0.780 -2.235", "Si 0.906 -0.724 -1.648", "O 1.164 -1.422 -3.166", "O 2.080 -0.846 -0.426", "N 0.136 -2.419 -1.105", "Si -1.588 -2.650 -1.321", "O -0.643 -1.358 3.126", "N -1.131 2.626 -0.941", "C -0.721 3.134 0.377", "C -1.101 2.190 1.511", "N -0.330 0.920 1.461", "O 2.530 1.238 1.238", "O 0.834 -2.575 1.298", "O -0.564 -0.042 -1.187", "H 1.712 1.451 -1.548", "H 1.599 -0.809 -3.776", "H 1.867 -1.509 0.271", "H 0.423 -2.571 0.140", "H -2.117 -2.092 -2.589", "H -2.336 -2.084 -0.176", "H -1.852 -4.116 -1.346", "H -1.529 -1.750 3.115", "H -0.111 -1.884 2.452", "H -2.149 2.672 -1.031", "H -0.754 3.227 -1.676", "H 0.372 3.272 0.369", "H -1.168 4.118 0.605", "H -2.171 1.937 1.473", "H -0.895 2.669 2.478", "H -0.573 0.250 2.222", "H 0.695 1.102 1.509", "H 2.752 2.039 0.740", "H 2.469 0.517 0.558", "H 1.137 -3.473 1.493", "H -0.495 0.415 0.566", "H -0.695 0.948 -1.275", "H 0.650 -3.181 -1.558"], "intermediate 2": ["O 0.048 -0.998 2.078", "Si 1.238 -0.787 0.852", "O 0.407 -1.409 -0.446", "O 1.325 0.894 0.927", "N 2.829 -0.563 -0.473", "Si 4.189 0.471 0.061", "O 0.370 -0.004 -2.834", "N -2.216 -2.027 -0.184", "C -3.177 -1.077 0.404", "C -3.359 0.168 -0.455", "N -2.149 1.003 -0.515", "O -1.130 1.645 1.890", "O 0.994 2.347 -1.397", "O 2.336 -1.789 1.634", "H -0.597 -0.277 2.167", "H -0.576 -1.616 -0.292", "H 0.569 1.301 1.412", "H 3.148 -1.514 -0.688", "H 5.436 -0.030 -0.565", "H 4.316 0.411 1.530", "H 3.915 1.847 -0.399", "H 0.357 -0.585 -2.038", "H 0.576 0.877 -2.455", "H -2.551 -2.335 -1.101", "H -2.175 -2.871 0.392", "H -4.171 -1.539 0.543", "H -2.809 -0.790 1.401", "H -3.699 -0.137 -1.463", "H -4.167 0.771 -0.014", "H -2.334 1.837 -1.075", "H -1.399 0.508 -1.001", "H -1.416 2.524 2.179", "H -1.570 1.473 0.983", "H 1.852 2.732 -1.628", "H 2.443 -0.205 -1.353", "H 1.990 -2.113 2.478", "H 1.157 1.856 -0.555"], "saddle 3": ["O -0.058 -0.972 2.181", "Si 1.116 -0.788 0.977", "O 0.381 -1.410 -0.358", "O 1.302 0.871 0.975", "N 2.930 -0.580 -0.568", "Si 4.252 0.474 -0.079", "O 0.408 -0.048 -2.770", "N -2.219 -2.018 -0.215", "C -3.195 -1.074 0.358", "C -3.357 0.181 -0.490", "N -2.150 1.021 -0.510", "O -1.151 1.619 1.911", "O 1.005 2.322 -1.363", "O 2.286 -1.737 1.679", "H -0.657 -0.212 2.296", "H -0.622 -1.615 -0.260", "H 0.557 1.322 1.441", "H 3.208 -1.557 -0.684", "H 5.517 0.124 -0.778", "H 4.479 0.348 1.377", "H 3.884 1.863 -0.428", "H 0.387 -0.605 -1.959", "H 0.609 0.844 -2.413", "H -2.524 -2.307 -1.148", "H -2.203 -2.873 0.346", "H -4.190 -1.540 0.465", "H -2.852 -0.798 1.368", "H -3.670 -0.113 -1.511", "H -4.179 0.776 -0.063", "H -2.331 1.869 -1.053", "H -1.389 0.543 -0.996", "H -1.529 2.428 2.284", "H -1.597 1.464 1.003", "H 1.863 2.710 -1.589", "H 2.503 -0.292 -1.452", "H 2.019 -2.061 2.553", "H 1.168 1.820 -0.529"], "the products' complex": ["O 1.253 1.961 -1.978", "Si 1.475 0.329 -1.926", "O 2.063 -0.144 -3.408", "O 2.476 -0.172 -0.797", "N -0.530 -2.863 -0.993", "Si -2.147 -2.931 -0.353", "O -0.154 -1.782 2.384", "N -0.999 3.001 -0.808", "C -1.146 3.065 0.654", "C -1.473 1.714 1.270", "N -0.425 0.698 1.002", "O 2.344 1.369 1.327", "O 1.919 -2.240 0.687", "O -0.073 -0.244 -1.717", "H 0.425 2.313 -1.520", "H 1.559 0.146 -4.183", "H 2.155 -1.444 0.101", "H 0.249 -2.893 -0.325", "H -3.058 -3.144 -1.504", "H -2.467 -1.639 0.299", "H -2.373 -4.017 0.640", "H 0.180 -1.642 3.282", "H 0.651 -1.974 1.836", "H -1.849 2.617 -1.230", "H -0.911 3.950 -1.178", "H -0.203 3.445 1.081", "H -1.946 3.760 0.965", "H -2.424 1.320 0.882", "H -1.566 1.824 2.359", "H -0.540 -0.165 1.575", "H 0.534 1.053 1.219", "H 2.483 0.774 0.522", "H 2.722 0.882 2.074", "H 2.758 -2.580 1.030", "H -0.425 0.390 0.009", "H -0.207 -1.218 -1.530", "H -0.331 -3.522 -1.748"], "saddle 4": ["O 1.720 0.924 -2.118", "Si 0.977 -0.594 -1.683", "O 1.218 -1.189 -3.249", "O 2.151 -0.773 -0.478", "N 0.171 -2.314 -1.130", "Si -1.568 -2.503 -1.266", "O -0.682 -1.384 3.055", "N -1.080 2.720 -0.919", "C -0.714 3.185 0.428", "C -1.125 2.200 1.516", "N -0.353 0.932 1.442", "O 2.494 1.303 1.235", "O 0.920 -2.484 1.259", "O -0.509 0.068 -1.257", "H 1.392 1.277 -2.955", "H 0.859 -2.066 -3.435", "H 1.935 -1.448 0.205", "H 0.479 -2.464 0.097", "H -2.132 -1.978 -2.533", "H -2.252 -1.882 -0.110", "H -1.869 -3.963 -1.229", "H -1.554 -1.797 2.977", "H -0.099 -1.869 2.392", "H -2.094 2.767 -1.040", "H -0.681 3.346 -1.620", "H 0.378 3.328 0.460", "H -1.175 4.157 0.676", "H -2.193 1.949 1.440", "H -0.945 2.643 2.505", "H -0.612 0.239 2.177", "H 0.672 1.108 1.520", "H 2.479 0.569 0.567", "H 3.042 0.970 1.961", "H 1.218 -3.388 1.434", "H -0.499 0.456 0.529", "H -0.627 1.064 -1.295", "H 0.657 -3.108 -1.559"]}, "run_times": ["search by a learned potential (OrbMol-v2) plus a model of solvation (37 atoms): 1,087 s on 32 vCPUs (AMD EPYC).", "convergence of saddles, with the descents to their ends, by B3LYP-D4 in C-PCM water, in PySCF, 7 runs (37 atoms): 956 to 2,722 s each on 16 vCPUs (AMD EPYC, Intel Xeon).", "relaxation of the lowest candidates by B3LYP-D4 in C-PCM water, in PySCF, 4 runs (37 atoms): 650 to 1,544 s each on 16 vCPUs (AMD EPYC, Intel Xeon).", "vibrations by B3LYP-D4 in C-PCM water, in PySCF, 8 runs (37 atoms): 904 to 1,467 s each on 32 vCPUs (AMD EPYC, Intel Xeon).", "def2-TZVPD single points in PySCF, in four functionals in SMD water, and in ωB97M-V also in C-PCM and a vacuum, 11 runs (37 atoms): 931 to 1,388 s each on 8 vCPUs (AMD EPYC, Intel Xeon).", "search by a learned potential (OrbMol-v2) plus a model of solvation, 2 runs (13 to 24 atoms): 157 to 1,442 s each on 16 vCPUs (AMD EPYC).", "relaxation of the lowest candidates by B3LYP-D4 in C-PCM water, in PySCF, 4 runs (3 to 13 atoms): 17 to 172 s each on 4 vCPUs (AMD EPYC).", "vibrations by B3LYP-D4 in C-PCM water, in PySCF, 4 runs (3 to 13 atoms): 7 to 272 s each on 4 vCPUs (AMD EPYC).", "relaxation of the lowest candidates by B3LYP-D4 in C-PCM water, in PySCF (24 atoms): 288 s on 8 vCPUs (Intel Xeon).", "vibrations by B3LYP-D4 in C-PCM water, in PySCF (24 atoms): 399 s on 16 vCPUs (AMD EPYC).", "search by a learned potential (OrbMol-v2) plus a model of solvation, 3 runs (3 to 9 atoms): 10 to 208 s each on 4 vCPUs (AMD EPYC).", "def2-TZVPD single points in PySCF, in four functionals in SMD water, and in ωB97M-V also in C-PCM and a vacuum, 5 runs (3 to 24 atoms): 18 to 461 s each on 4 vCPUs (AMD EPYC, Intel Xeon)."]}